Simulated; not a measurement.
{"formula": "ZrCoIrIn", "space_group": "F-43m", "property": "Bader charges", "method": {"name": "r²SCAN, with Bader's analysis of the density", "program": "our DFT code", "known_error": "In our tests on over 100 crystals, our DFT code's and VASP's mean charges of an element differed by 0.01 e in the median, and by about 0.3 e at most, in perchlorates, where our DFT code's match a calculation with all the electrons."}, "notes": ["A Bader charge is not an oxidation state: in a salt it's usually smaller, and in an alloy it also counts how the atoms share the space.", "Our own script averages the atoms' charges, and gives any maximum of the density on a bond between two like atoms of a non-metal or metalloid to those atoms.", "Electrons between the atoms, as in an electride, count as an atom's unless the density has a maximum there.", "The values leave out spin–orbit coupling.", "The remaining notes are on the crystal's structure and ground state.", "r²SCAN can give a metal moments that are too large, or that the real one lacks, and can choose the wrong order."], "values": {"mean_charges_e": {"Zr": 1.65, "Co": -0.27, "Ir": -1.76, "In": 0.38}, "mean_basin_volumes_Å3": {"Zr": 12.8, "Co": 14.3, "Ir": 23.1, "In": 16.0}}, "structure": {"cell": {"a": 6.424}, "sites": [["Zr", "4a", 0, 0, 0], ["Co", "4c", 0.25, 0.25, 0.25], ["Ir", "4d", 0.75, 0.75, 0.75], ["In", "4b", 0.5, 0.5, 0.5]], "relaxed_in": "r²SCAN", "starting_structure": "a calculated one from the Open Quantum Materials Database"}, "ground_state": {"method": "r²SCAN", "program": "our DFT code", "energy_above_hull_meV_per_atom": 0, "magnetic_order": "antiferromagnetic"}, "run_times": {"this_property": ["Our DFT code, r²SCAN single point with Bader charges (8 atoms, 640 k-points, spin-polarised): 2.1 min on 4 vCPUs (AMD EPYC)."]}}